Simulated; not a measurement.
{"formula": "IrAs3", "space_group": "Im-3", "property": "the elastic constants, and the bulk, shear and Young's moduli, in HSE06", "method": {"name": "small strains in HSE06, starting from the crystal as relaxed in HSE06", "program": "dft", "run_in": "HSE06", "as_run": ["The DFT code strained the relaxed crystal in HSE06. Its stresses are corrected for a coarse k-mesh by runs of r²SCAN."], "in_general": "The crystal is relaxed in HSE06, with D3 dispersion if its ground state is in HSE06+D3 or has layers, chains or molecules, and strained slightly along each independent direction, in its magnetic order. Each cell's atoms are relaxed on a coarse k-mesh, and r²SCAN's change of stress on a fine one corrects for that, except in magnetic, correlated or nearly gapless insulators. The moduli are Hill's means at 0 K. The DFT code relaxes the crystal and each strained cell's atoms, and gives the stresses. Our own scripts combine them and fit the constants.", "caveats": ["Those differ slightly, which adds to the error of any difference between the runs, and can by itself fail a check."]}, "notes": ["The DFT code strained the relaxed crystal in HSE06. Its stresses are corrected for a coarse k-mesh by runs of r²SCAN."], "values": {"bulk_modulus_in_HSE06_in_GPa": 152, "shear_modulus_in_HSE06_in_GPa": 102, "Young's_modulus_in_HSE06_in_GPa": 249}, "structure": {"cell": {"a": 8.476}, "sites": [["Ir", "8c", 0.25, 0.25, 0.25], ["As", "24g", 0, 0.1451, 0.3487]], "relaxed_in": "HSE06", "starting_structure": "a measured one from the Crystallography Open Database"}, "notes_on_the_results": {"notes": ["Elastic constants in GPa (atoms relaxed under strains of about 1%): C₁₁ = 298, C₁₂ = 78.9, C₄₄ = 96.6.", "A polycrystal, by Hill's mean: bulk modulus 152 GPa, shear modulus 102 GPa, Young's modulus 249 GPa, Poisson's ratio 0.23.", "Held at the hybrid's lattice and not its own, and with its atoms relaxed, r²SCAN gives a bulk modulus of 153 GPa and a shear modulus of 99.4 GPa."]}, "run_times": {"this_calculation": ["r²SCAN relaxation in a fixed cell for the elastic constants, 3 runs (16 atoms, 8×8×8 k-mesh): from 19 s (3 steps) to 3.1 min (4 steps) on 16 vCPUs, summing to 4.8 min.", "HSE06 relaxation in a fixed cell for the elastic constants, 2 runs (16 atoms, 2×2×2 k-mesh, 4 steps): 21 s each on 16 vCPUs (Intel Xeon).", "r²SCAN single point for the elastic constants, 2 runs (16 atoms, 2×2×2 k-mesh): 12 s each on 4 vCPUs (Intel Xeon).", "r²SCAN single point for the elastic constants, 2 runs (16 atoms, 8×8×8 k-mesh): 52 s each on 16 vCPUs (Intel Xeon).", "Together these used 1.9 vCPU-hours."]}}